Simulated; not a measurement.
{"formula": "Zr2TeS3", "space_group": "C2/m", "property": "band gap under pressure", "method": {"name": "r²SCAN+rVV10, from cells of slightly less and more volume with the shape and atoms relaxed, at 0 K", "program": "dft", "known_error": "In our tests of r²SCAN on nine mostly stiff crystals without moments, the gap's dE/d ln V was on average 1.0 eV from the measured one and its dE/dP 7 meV per GPa, though a soft crystal's error per GPa can be many times that."}, "notes": ["Its molecules, chains or layers are only weakly bound to one another, so the modulus, and any slope per GPa, is rough.", "The slopes leave out spin–orbit coupling, which can change them."], "caution": "The crystal's structure or ground state is in some doubt; see the notes after the results.", "values": {"gap_slope_with_pressure_meV_per_GPa": -75.6, "gap_slope_with_log_volume_eV": 1.59, "least_direct_gap_slope_with_log_volume_eV": 1.32, "hydrostatic_bulk_modulus_GPa": 21.0}, "structure": {"cell": {"a": 14.169, "b": 3.753, "c": 12.967, "beta": 117.4}, "sites": [["Zr", "4i", 0.2526, 0, 0.1232], ["Zr", "4i", 0.2458, 0, 0.6203], ["Te", "4i", 0.1009, 0, 0.2159], ["S", "4i", 0.139, 0, 0.7347], ["S", "4i", 0.3622, 0, 0.5125], ["S", "4i", 0.3618, 0, 0.014]], "relaxed_in": "r²SCAN+rVV10", "starting_structure": "a calculated one from the Alexandria database"}, "ground_state": {"method": "r²SCAN+rVV10", "program": "dft", "energy_above_hull_meV_per_atom": 12, "band_gap_eV": 0.14, "band_gap_with_spin_orbit_eV": 0.09, "magnetic_order": "none"}, "notes_on_the_results": {"notes": ["With 1% less and more volume (steps of 0.01 in ln V), and the shape and atoms relaxed, the pressure changes by +0.22 and −0.20 GPa, which is a bulk modulus of 21.0 GPa. Each 1% of volume changes a by 0.58%, b by 0.12% and c by 0.10%, and the angles too.", "The r²SCAN+rVV10 gap changes by −16 meV when squeezed and by +16 meV when stretched, so dE/d ln V is 1.59 eV and dE/dP is −75.6 meV per GPa.", "The least direct gap changes by −13 meV when squeezed and by +13 meV when stretched, so its dE/d ln V is 1.32 eV and its dE/dP is −62.8 meV per GPa.", "The remaining notes are on the crystal's structure and ground state.", "In r²SCAN+rVV10, a gap as narrow as this crystal's is often half the real one, or less."]}, "run_times": {"this_property": ["r²SCAN+rVV10 relaxation in a fixed cell, 9 runs (12 atoms, 144 k-points): from 8 s (1 step) to 28 s (5 steps) on 16 vCPUs (AMD EPYC), summing to 2.3 min.", "r²SCAN+rVV10 single point with band energies, 3 runs (12 atoms, 108 k-points): from 13 s (bands at 125 k-points) to 15 s (bands at 131 k-points) on 16 vCPUs (AMD EPYC), summing to 42 s.", "Together these used 49 vCPU-minutes."]}}